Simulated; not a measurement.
{"formula": "KTbP4O12", "space_group": "P2_1", "property": "Pockels effect", "method": {"name": "r²SCAN perturbation theory for χ⁽²⁾, the Raman tensors, the Born charges and the vibrations at Γ, in a clamped cell at 0 K and at low optical frequency", "program": "Our DFT code, with our own scripts for combining those by Veithen, Gonze and Ghosez's formula", "known_error": "In our tests on ten bulk crystals with gaps over 1.5 eV in r²SCAN, a main entry was typically 16% from the measured one and 0.6 to 1.3 times it, but three or four times off against films of AlN and GaN, and other entries were rougher."}, "notes": ["r is in Voigt's notation, with x along a, y along b and z normal to both. Symmetry gives the entries that aren't listed, and all change sign in the inverted crystal.", "Each largest value is over all polarisations of the light and directions of the field. The field's sense, which isn't given, is the one that makes r positive, and its parts' signs follow that.", "A field E changes the refractive index n by −n³rE/2.", "The electrons' and the ions' parts are given for the six largest entries only.", "The tests that give the known error had no compound of Tb.", "The remaining notes are on the crystal's structure and ground state.", "Tb is calculated as trivalent, with its 4f electrons held in the core, so their moment and levels are left out. Its PAW file is pslibrary's, regenerated with an added f projector that was set by agreement with VASP.", "Tb's filled 4f level can really lie above the anions' bands, and narrow the gap greatly.", "The gap in r²SCAN is usually too narrow, unless a real 4f level lies inside it."], "structure": {"cell": {"a": 7.245, "b": 8.323, "c": 7.88, "beta": 91.68}, "sites": [["K", "2a", 0.2326, -0.0015, 0.2802], ["Tb", "2a", 0.2631, 0.3131, 0.757], ["P", "2a", 0.0637, 0.9377, 0.9044], ["P", "2a", 0.1158, 0.5656, 0.4006], ["P", "2a", 0.4009, 0.7304, 0.9022], ["P", "2a", 0.4978, 0.4637, 0.3803], ["O", "2a", 0.0264, 0.7205, 0.3529], ["O", "2a", 0.0363, 0.4254, 0.279], ["O", "2a", 0.074, 0.4097, 0.962], ["O", "2a", 0.1106, 0.509, 0.5791], ["O", "2a", 0.1805, 0.0835, 0.9274], ["O", "2a", 0.1886, 0.7804, 0.8895], ["O", "2a", 0.3243, 0.577, 0.3423], ["O", "2a", 0.3334, 0.0659, 0.615], ["O", "2a", 0.4136, 0.5678, 0.8261], ["O", "2a", 0.4655, 0.363, 0.533], ["O", "2a", 0.4739, 0.7594, 0.0782], ["O", "2a", 0.4903, 0.3551, 0.214]], "relaxed_in": "r²SCAN", "starting_structure": "a calculated one from the Materials Project"}, "values": {"largest_r_pm_per_V": 0.89, "largest_n3r_pm_per_V": 3.71, "largest_n3r_over_the_permittivity_along_the_field_pm_per_V": 0.57, "of_the_largest_r": {"light_polarised": "at θ = 42° from z and φ = 96° from x", "field": "at θ = 36° from z and φ = 108° from x", "electrons_part_pm_per_V": 0.14, "ions_part_pm_per_V": 0.76, "clamped_permittivity_along_the_field": 6.57}, "of_the_largest_n3r_over_the_permittivity": {"light_polarised": "at θ = 43° from z and φ = 96° from x", "field": "at θ = 28° from z and φ = 107° from x", "refractive_index": 1.607, "r_pm_per_V": 0.88, "electrons_part_pm_per_V": 0.14, "ions_part_pm_per_V": 0.74, "clamped_permittivity_along_the_field": 6.42}, "r_pm_per_V": {"r43": -0.73, "r32": -0.59, "r22": -0.37, "r41": 0.16, "r12": -0.15, "r52": 0.09, "r61": -0.06, "r63": 0.03}, "electrons_parts_pm_per_V": {"r43": -0.14, "r32": -0.14, "r22": 0.17, "r41": 0.05, "r12": -0.06, "r52": 0.05}, "ions_parts_pm_per_V": {"r43": -0.58, "r32": -0.45, "r22": -0.54, "r41": 0.1, "r12": -0.09, "r52": 0.04}, "refractive_indices_for_light_polarised": {"along b": 1.598, "at θ = 48° from z and φ = 0° from x": 1.611, "at θ = 42° from z and φ = 180° from x": 1.617}}, "ground_state": {"method": "r²SCAN", "program": "our DFT code", "energy_above_hull_meV_per_atom": 0, "magnetic_order_without_4f_moments": "none"}, "notes_on_the_results": {"notes": ["The electrons' response keeps r²SCAN's own gap, which is about 6.2 eV on its k-mesh, though a mesh can miss the band edges. The cell is clamped, as above its acoustic resonances, so the part that a piezoelectric strain adds is left out.", "The product n³r is largest for about the same light and field as r."]}, "run_times": {"this_property": ["Our DFT code, r²SCAN DFPT Raman tensors and χ⁽²⁾ with their ground state (36 atoms, 12 k-points, 4×4×4 k-mesh for the field's response in a reduced basis): 44 min on 16 vCPUs (Intel Xeon).", "Our DFT code, r²SCAN DFPT Γ-point phonons, permittivity and Born charges with their ground state (36 atoms, 24 k-points): 60 min on 16 vCPUs (Intel Xeon).", "Together these used 28 vCPU-hours."]}}